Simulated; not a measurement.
{"material": "amorphous Sc₂Zn₂O₅ on GaN", "family": "amorphous insulators on GaN and silicon carbide", "design": {"channel": "GaN", "host": "Zn", "guest": "Sc", "share": 0.5, "nitrogen": 0}, "what": "one cell of amorphous Sc₂Zn₂O₅", "formula": "Sc26Zn26O65", "method": "Quenched from the melt with the learned potential PET-MAD, which also gave the vibrations, and relaxed with its cell in r²SCAN (our DFT code). The gap with vibrations is from one snapshot, so its difference from the gap at rest is noisy. A gap is at Γ. It passes over one filled level for every 20 anions, and up to as many empty ones that are spread over fewer than ten atoms. The optical permittivity is from r²SCAN in VASP.", "check_against_measurements": {"summary": "Barriers for holes were compared with 18 photoemission values from three groups, mostly of simple oxides on GaN. A change of insulator within one group's values was 0.63 eV off, against 1.03 eV for predicting no change, but among the metal oxides alone it was hardly better than predicting no change. Barriers for electrons failed the same check (1.6 eV off, no better than no change), and oxynitrides, the interface's own dipole and the other properties are unchecked.", "properties": {"barrier for holes": {"bar": "missed, with an error in a change of 0.63 eV, where 0.5 was allowed and predicting no change gives 1.03", "least_change_taken_as_resolved": "0.65 eV"}}, "failed": {"barrier for electrons": "an error in a change of 1.63 eV, against a bar of 0.50 and 1.60 for predicting no change"}}, "known_limit": "Against 12 measured cases on GaN and SiC, ten of this method's conduction edges were within about 0.8 eV, as often high as low. MgO's was about 3 eV too low, and that of an oxide of Al and Ti 1.5 eV too high. So a change in the barrier for electrons between insulators was no better than predicting none.", "caveats": ["By our own rule, a cell is partly crystallised if its cations' strongest Bragg peak is over half a perfect crystal's. Glassy ones have 0.15 to 0.4 of it, and some lie between.", "The hybrid's gaps of these glasses can miss those of real films by about 2 eV either way. Silica's is 9.9 eV against a measured 8.9 (Afanas'ev and Stesmans, 2000), and MgO's barriers on GaN are 2.3 eV for holes and 0.1 for electrons, against a measured 1.2 and 2.8 (Supardan and colleagues, 2019)."], "quench_ps": 14.1, "partly_crystallised": false, "density_g_cm3": 4.242, "optical_permittivity_zz": 3.878, "gap_ev": {"r2scan": 3.033, "hse06": 4.179, "dielectric_dependent_pbe0": 4.989, "dielectric_dependent_pbe0_with_vibrations": 4.675}, "cations": {"Sc": {"anions_around": 5.731, "median_bond_angstrom": 2.104}, "Zn": {"anions_around": 3.923, "median_bond_angstrom": 1.974}}, "largest_force_left_ev_angstrom": 0.02, "structure_from_learned_potential": {"lattice_angstrom": [[11.525, 0.0, 0.0], [0.0, 11.525, 0.0], [0.0, 0.0, 11.525]], "sites_fractional": [["Sc", 0.3296, 0.9115, 0.4712], ["O", 0.0447, 0.668, 0.5488], ["Sc", 0.4786, 0.328, 0.7367], ["O", 0.3744, 0.6889, 0.8746], ["O", 0.8445, 0.2074, 0.7934], ["O", 0.3813, 0.5116, 0.3024], ["O", 0.5116, 0.0305, 0.2011], ["Sc", 0.2647, 0.3572, 0.2968], ["O", 0.6399, 0.1456, 0.9805], ["Sc", 0.1735, 0.7043, 0.6502], ["O", 0.1462, 0.5558, 0.312], ["Zn", 0.7757, 0.1592, 0.0931], ["O", 0.2358, 0.0595, 0.7761], ["O", 0.2583, 0.0108, 0.3559], ["Zn", 0.1008, 0.4585, 0.0346], ["O", 0.8924, 0.3025, 0.2832], ["O", 0.9014, 0.5451, 0.7374], ["O", 0.5781, 0.8559, 0.9866], ["O", 0.1184, 0.3589, 0.1691], ["O", 0.5082, 0.9189, 0.408], ["O", 0.0232, 0.8063, 0.2612], ["O", 0.9072, 0.573, 0.3877], ["O", 0.6332, 0.2867, 0.801], ["O", 0.1572, 0.5575, 0.758], ["O", 0.7303, 0.323, 0.1024], ["Sc", 0.9638, 0.7122, 0.0799], ["Zn", 0.4706, 0.1251, 0.929], ["O", 0.7712, 0.9387, 0.4038], ["Sc", 0.1946, 0.7347, 0.9297], ["Sc", 0.3897, 0.5287, 0.9444], ["Zn", 0.4024, 0.1977, 0.5313], ["Zn", 0.5517, 0.9459, 0.5686], ["Zn", 0.7763, 0.3782, 0.7648], ["O", 0.5405, 0.2714, 0.5846], ["Zn", 0.8201, 0.9761, 0.565], ["O", 0.972, 0.0592, 0.3055], ["Sc", 0.0472, 0.678, 0.3803], ["Zn", 0.8515, 0.432, 0.0381], ["O", 0.3426, 0.249, 0.1956], ["O", 0.308, 0.3074, 0.4537], ["Zn", 0.3489, 0.5959, 0.4418], ["Sc", 0.3378, 0.0656, 0.1961], ["Sc", 0.1003, 0.987, 0.6808], ["O", 0.0732, 0.6163, 0.983], ["Zn", 0.0419, 0.4385, 0.7891], ["O", 0.2983, 0.8878, 0.9141], ["O", 0.4384, 0.2923, 0.9167], ["O", 0.4796, 0.8299, 0.6802], ["Zn", 0.4448, 0.8273, 0.277], ["O", 0.9227, 0.5383, 0.1507], ["Sc", 0.2955, 0.2746, 0.0273], ["O", 0.5322, 0.7207, 0.1784], ["O", 0.3139, 0.7495, 0.3691], ["Sc", 0.1847, 0.0204, 0.9593], ["Sc", 0.6326, 0.0329, 0.3248], ["Sc", 0.6139, 0.3443, 0.972], ["Zn", 0.8625, 0.1679, 0.3796], ["Sc", 0.9203, 0.8951, 0.8404], ["Sc", 0.8701, 0.9167, 0.2691], ["O", 0.0923, 0.7851, 0.7905], ["O", 0.2264, 0.874, 0.6126], ["Zn", 0.7224, 0.3423, 0.2705], ["Sc", 0.9831, 0.2039, 0.9021], ["Sc", 0.6958, 0.1116, 0.801], ["O", 0.3104, 0.6575, 0.0735], ["O", 0.155, 0.0605, 0.1416], ["Zn", 0.693, 0.2621, 0.5287], ["O", 0.5193, 0.4775, 0.0513], ["O", 0.8087, 0.7576, 0.1807], ["O", 0.6799, 0.984, 0.661], ["O", 0.8705, 0.7332, 0.926], ["O", 0.516, 0.0251, 0.8097], ["O", 0.3273, 0.8822, 0.1604], ["O", 0.7381, 0.4642, 0.9105], ["O", 0.805, 0.3806, 0.5964], ["O", 0.4519, 0.495, 0.7724], ["Zn", 0.6087, 0.0024, 0.0664], ["Zn", 0.6729, 0.7778, 0.0975], ["O", 0.0403, 0.4137, 0.4961], ["Zn", 0.9944, 0.6499, 0.8283], ["Zn", 0.7616, 0.6156, 0.8456], ["Zn", 0.4767, 0.666, 0.7332], ["O", 0.1579, 0.2079, 0.9419], ["O", 0.0866, 0.8423, 0.0293], ["Zn", 0.1139, 0.0779, 0.3995], ["Zn", 0.2926, 0.4816, 0.6951], ["O", 0.1167, 0.2526, 0.3544], ["O", 0.7461, 0.0106, 0.1802], ["O", 0.0295, 0.0288, 0.8568], ["O", 0.0632, 0.291, 0.7107], ["O", 0.101, 0.1147, 0.5619], ["O", 0.8287, 0.1478, 0.5393], ["O", 0.3993, 0.0391, 0.5796], ["O", 0.9799, 0.3816, 0.9357], ["O", 0.3415, 0.0953, 0.0212], ["Sc", 0.0102, 0.4247, 0.3087], ["Sc", 0.6241, 0.8689, 0.8015], ["O", 0.3021, 0.3122, 0.6794], ["O", 0.2557, 0.4336, 0.9713], ["Zn", 0.9221, 0.2345, 0.6401], ["O", 0.3265, 0.6174, 0.5977], ["Sc", 0.0434, 0.1894, 0.1906], ["O", 0.7649, 0.9617, 0.8692], ["Sc", 0.1524, 0.2858, 0.5355], ["Sc", 0.5241, 0.5479, 0.2061], ["Zn", 0.2099, 0.2234, 0.782], ["Sc", 0.9211, 0.5157, 0.5594], ["O", 0.6793, 0.2005, 0.3591], ["O", 0.9373, 0.9205, 0.6679], ["O", 0.6423, 0.7007, 0.7805], ["O", 0.6687, 0.5012, 0.2819], ["Sc", 0.3672, 0.9525, 0.7433], ["Zn", 0.8007, 0.5972, 0.2566], ["O", 0.9342, 0.1636, 0.0594], ["Zn", 0.267, 0.6388, 0.2285], ["Sc", 0.4099, 0.8001, 0.0251], ["Zn", 0.1525, 0.892, 0.1842]]}, "structure_after_r2scan": {"lattice_angstrom": [[11.702, -0.25, 0.029], [-0.25, 11.198, 0.1], [0.029, 0.1, 11.683]], "sites_fractional": [["Sc", 0.3261, 0.9149, 0.4711], ["O", 0.0554, 0.662, 0.5419], ["Sc", 0.4864, 0.3303, 0.74], ["O", 0.388, 0.6887, 0.8802], ["O", 0.846, 0.2171, 0.7925], ["O", 0.3837, 0.5145, 0.2987], ["O", 0.5069, 0.0296, 0.2083], ["Sc", 0.2603, 0.3581, 0.2949], ["O", 0.6373, 0.1508, 0.9813], ["Sc", 0.1787, 0.6974, 0.6481], ["O", 0.1554, 0.5406, 0.3142], ["Zn", 0.7768, 0.1577, 0.0927], ["O", 0.2262, 0.0522, 0.7753], ["O", 0.2576, 0.0133, 0.3537], ["Zn", 0.1051, 0.4563, 0.0329], ["O", 0.8931, 0.291, 0.2734], ["O", 0.9224, 0.5327, 0.7313], ["O", 0.5748, 0.8592, 0.9913], ["O", 0.1185, 0.3533, 0.166], ["O", 0.5019, 0.9158, 0.4145], ["O", 0.0214, 0.7994, 0.2553], ["O", 0.9219, 0.5719, 0.3808], ["O", 0.6393, 0.3032, 0.8065], ["O", 0.1799, 0.5625, 0.773], ["O", 0.735, 0.3242, 0.1024], ["Sc", 0.9685, 0.7126, 0.0786], ["Zn", 0.47, 0.1311, 0.9328], ["O", 0.7671, 0.9345, 0.4061], ["Sc", 0.1985, 0.7173, 0.9175], ["Sc", 0.3994, 0.5226, 0.9444], ["Zn", 0.3981, 0.214, 0.5372], ["Zn", 0.5443, 0.9575, 0.5719], ["Zn", 0.7888, 0.3981, 0.7676], ["O", 0.5444, 0.2744, 0.5895], ["Zn", 0.812, 0.9763, 0.5679], ["O", 0.9707, 0.0515, 0.3071], ["Sc", 0.0701, 0.677, 0.375], ["Zn", 0.8631, 0.432, 0.037], ["O", 0.34, 0.2526, 0.1931], ["O", 0.3011, 0.3178, 0.4564], ["Zn", 0.3422, 0.5899, 0.4377], ["Sc", 0.3356, 0.0663, 0.1955], ["Sc", 0.0947, 0.9707, 0.6828], ["O", 0.0638, 0.6122, 0.9753], ["Zn", 0.0557, 0.4408, 0.7921], ["O", 0.2975, 0.8827, 0.9086], ["O", 0.443, 0.3048, 0.9237], ["O", 0.4742, 0.8356, 0.6843], ["Zn", 0.4366, 0.8309, 0.2785], ["O", 0.9304, 0.5375, 0.1519], ["Sc", 0.2904, 0.27, 0.0268], ["O", 0.5298, 0.7256, 0.1896], ["O", 0.295, 0.7479, 0.3688], ["Sc", 0.1795, 0.0078, 0.9562], ["Sc", 0.6308, 0.0269, 0.3293], ["Sc", 0.619, 0.3522, 0.977], ["Zn", 0.8658, 0.1627, 0.3827], ["Sc", 0.899, 0.9007, 0.8356], ["Sc", 0.8637, 0.9093, 0.2718], ["O", 0.0952, 0.7833, 0.7818], ["O", 0.2291, 0.8715, 0.6123], ["Zn", 0.7265, 0.337, 0.2688], ["Sc", 0.9819, 0.1971, 0.9007], ["Sc", 0.6924, 0.1266, 0.7994], ["O", 0.3025, 0.6545, 0.0684], ["O", 0.1553, 0.0594, 0.1399], ["Zn", 0.6937, 0.2637, 0.5277], ["O", 0.5307, 0.4903, 0.0531], ["O", 0.8082, 0.7553, 0.1742], ["O", 0.673, 0.9969, 0.6613], ["O", 0.8708, 0.7385, 0.9266], ["O", 0.5089, 0.0394, 0.8067], ["O", 0.3233, 0.8791, 0.1608], ["O", 0.7496, 0.4757, 0.9176], ["O", 0.8002, 0.3871, 0.5962], ["O", 0.4582, 0.5001, 0.7705], ["Zn", 0.5986, 0.0089, 0.074], ["Zn", 0.6679, 0.7869, 0.1078], ["O", 0.0258, 0.397, 0.4942], ["Zn", 0.9818, 0.6558, 0.8262], ["Zn", 0.7412, 0.6344, 0.8721], ["Zn", 0.4794, 0.6701, 0.7332], ["O", 0.1553, 0.2016, 0.9383], ["O", 0.0972, 0.8379, 0.025], ["Zn", 0.1125, 0.0711, 0.3965], ["Zn", 0.301, 0.4782, 0.6974], ["O", 0.1144, 0.2502, 0.3532], ["O", 0.739, 0.0035, 0.1839], ["O", 0.0231, 0.0221, 0.8535], ["O", 0.0692, 0.2915, 0.7065], ["O", 0.1041, 0.1008, 0.5582], ["O", 0.8332, 0.1517, 0.5395], ["O", 0.3964, 0.0458, 0.5778], ["O", 0.9848, 0.3769, 0.9354], ["O", 0.3393, 0.0915, 0.0193], ["Sc", 0.0104, 0.4177, 0.3085], ["Sc", 0.6114, 0.8805, 0.805], ["O", 0.3136, 0.306, 0.6842], ["O", 0.2574, 0.433, 0.9722], ["Zn", 0.9191, 0.2508, 0.6389], ["O", 0.325, 0.6127, 0.5912], ["Sc", 0.0408, 0.1814, 0.1862], ["O", 0.7536, 0.9724, 0.8674], ["Sc", 0.1464, 0.2786, 0.5322], ["Sc", 0.5321, 0.5474, 0.212], ["Zn", 0.2063, 0.2206, 0.7798], ["Sc", 0.925, 0.5169, 0.5526], ["O", 0.6798, 0.1969, 0.3654], ["O", 0.9248, 0.9126, 0.6672], ["O", 0.6448, 0.7128, 0.7785], ["O", 0.6748, 0.4982, 0.283], ["Sc", 0.3611, 0.9579, 0.7405], ["Zn", 0.8113, 0.5946, 0.2568], ["O", 0.9323, 0.1488, 0.0572], ["Zn", 0.2725, 0.6355, 0.2239], ["Sc", 0.4046, 0.8027, 0.0234], ["Zn", 0.1536, 0.8853, 0.181]]}, "run_times": ["r²SCAN and HSE06 on the channel's crystal in our DFT code (4 atoms): 11 s on 16 vCPUs (Intel Xeon).", "melt, quench and vibrations of the glass with PET-MAD, 6 runs (117 atoms): 2,335 to 2,474 s each on 4 vCPUs (AMD EPYC).", "r²SCAN relaxation of the glass in our DFT code, 6 runs (117 atoms): 171 to 664 s each on 16 vCPUs (AMD EPYC, Intel Xeon).", "levels of the glass in our DFT code, once with HSE06 and twice with dielectric-dependent PBE0, 6 runs (117 atoms): 334 to 856 s each on 16 vCPUs (AMD EPYC, Intel Xeon).", "melt and quench of the insulator on the channel with PET-MAD, 10 runs (303 atoms): 978 to 2,049 s each on 16 vCPUs (AMD EPYC, Intel Xeon).", "r²SCAN relaxation of the stack in our DFT code, 10 runs (393 atoms): 326 to 1,011 s each on 16 vCPUs (AMD EPYC, Intel Xeon)."]}